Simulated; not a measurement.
{"formula": "MgP2", "space_group": "Pna2_1", "property": "large polarons", "method": {"name": "r²SCAN, by Fröhlich's model and Feynman's solution of it, from the band masses, the Born charges and the vibrations at Γ", "program": "dft", "known_error": "In our tests on six simple semiconductors and halides, the electrons' coupling lay within 20% of the value that follows from measurements in five (listed by Devreese, arXiv:cond-mat/0004497) and was half of it in CuCl (whose measured phonon we took from memory), and holes, edges of d or f bands and compounds of Pb, Bi or Po weren't tested."}, "notes": ["Masses are in electron masses, at the polar phonons' energy from each band edge, and α is the Fröhlich coupling. The model leaves out short-range forces, which can trap a carrier whatever its α.", "Here k is in the reciprocal vectors of the cell that is given.", "The remaining notes are on the crystal's structure and ground state.", "The gap in r²SCAN is typically 20 to 30% too narrow, by our tests."], "values": {"electron_frohlich_coupling": 0.464, "electron_polaron_binding_meV": 19, "electron_polaron_mass_m_e": 0.7, "hole_frohlich_coupling": 0.533, "hole_polaron_binding_meV": 22, "hole_polaron_mass_m_e": 0.98, "mean_longitudinal_polar_phonon_meV": 40}, "structure": {"cell": {"a": 9.845, "b": 5.373, "c": 5.243}, "sites": [["Mg", "4a", 0.1481, 0.1017, 0], ["P", "4a", 0.0047, 0.7274, 0.1435], ["P", "4a", 0.122, 0.4465, 0.3429]], "relaxed_in": "r²SCAN", "starting_structure": "a calculated one from the Alexandria database"}, "ground_state": {"method": "r²SCAN", "program": "dft", "energy_above_hull_meV_per_atom": 63, "magnetic_order": "none"}, "notes_on_the_results": {"notes": ["ε∞ is 6.79 and ε₀ is 8.49, and 1/ε∞ − 1/ε₀, as a mean over directions, is 0.0300. The longitudinal polar modes that screen most lie between 37 and 46 meV.", "Electrons, at a point near k = (0.5, 0.08, 0.04): the conductivity mass is 0.64, and α uses ⟨√m⟩² = 0.69. Summed over the polar modes, α is 0.46, and with a mean phonon of 40 meV the length √(ħ/2mω) is 11.7 Å. The polaron is bound by 18.7 meV, and its mass is 0.70. Another valley at a point near k = (0, 0.21, 0), 0.13 eV further from the gap, is left out.", "Holes, at a point near k = (0, 0, 0.17): the conductivity mass is 0.90, and α uses ⟨√m⟩² = 0.91. Summed over the polar modes, α is 0.53, and with a mean phonon of 40 meV the length √(ħ/2mω) is 10.2 Å. The polaron is bound by 21.5 meV, and its mass is 0.98. Another valley at a point near k = (0, 0.47, 0), 0.14 eV further from the gap, is left out."]}, "run_times": {"this_property": ["r²SCAN DFPT Γ-point phonons, permittivity and Born charges with their ground state (12 atoms, 75 k-points, further k-points of its own for the field's response): 5 s on one H100 GPU.", "r²SCAN single point with band energies, 2 runs (12 atoms, 36 k-points): 7 s (bands at 105 k-points) and 12 s (bands at 204 k-points) on 16 vCPUs.", "r²SCAN single point with band energies, 7 runs (12 atoms, 36 k-points): from 7 s (bands at 5 k-points) to 17 s (bands at 4 k-points) on 4 vCPUs (Intel Xeon), summing to 84 s.", "Together these used 11 vCPU-minutes and 5 s of an H100."]}}